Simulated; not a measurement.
{"material": "AlN with Mg on 16.7% of the cation sites and Ti on 16.7% of the cation sites, as a (0001) film at 0% biaxial strain", "series": ["AlN with n Mg on cation sites and n Ti on cation sites, in a cell of 48 formula units, as a film at 0% strain: the number n changes", "AlN with 8 X on cation sites and 8 Ti on cation sites, in a cell of 48 formula units, as a film at 0% strain: the element X changes", "AlN with 8 Mg on cation sites and 8 X on cation sites, in a cell of 48 formula units, as a film at 0% strain: the element X changes", "AlN with 8 Mg on cation sites and 8 Ti on cation sites, in a cell of 48 formula units, as a film: the strain changes"], "method": "Plane-wave PAW DFT in our DFT code, with static nuclei, in a neutral periodic cell of 48 formula units, Al32Mg8Ti8N48. Structures were searched with the learned potential PET-MAD, which also proposed the steps, and relaxed on r²SCAN+rVV10's forces at the k-point (¼, ¼, ¼). Values in r²SCAN, PBEsol and LDA are each relaxed again in that functional, on its own lattice, and HSE06's are single points on the r²SCAN+rVV10 structures. Energies, gaps and charges are taken on four k-points that include Γ, after a search for lower electronic states, which also tries spin in the main method, and in the others if the gap is narrow. A gap is between the last filled and the first empty level there, a defect's included. The smooth cutoff is centred at 570 eV, or 510 eV in HSE06. The film is a bulk cell with no surfaces, whose plane is held at this strain from the same composition's stress-free wurtzite phase (positive is tensile). Its height is free. The cations are in one fixed quasi-random arrangement. Coordinations are Hoppe's effective ones, with their weighted bond lengths. The dopants' and vacancies' sites aren't searched again in the reversed state, so it can differ in energy. Uniform reversal is a climbing elastic band on which the columns of atoms along c are held in step. The atoms are otherwise free. A barrier is its top over the starting state. That top wasn't tested for a second unstable direction, so a lower way may lie beside it. The polarisation is half the charge that a reversal moves along c, by Berry phases. Those phases, and the images' and the reversed state's energies, are at (¼, ¼, ¼). The steepest slope is the field along c at which the band's own path would run downhill throughout. Nothing is relaxed in a field, so it only estimates the intrinsic coercive field. Real films switch by nuclei and moving walls, at lower fields. The free path holds no atoms, and its barrier depends on the cell's size. It was searched with PET-MAD, on which its way between the saddles rests. The other methods have only the saddle that is highest in the main one.", "known_errors": ["The checks against measurements give mean differences, for r²SCAN+rVV10 unless another method is named. Our marks were set beforehand. A value's is in brackets, and changes between compositions or stresses have to be within 50% of their size, with 80% going the right way.", "The polarisation, against the remanent one of AlScN, AlBN, AlYN, AlGdN, GaScN and ZnMgO films: 7% off on 15 values (mark 10%); the changes are 37% off; 6 of 6 go the right way. This met our marks.", "The steepest slope of a uniform reversal's energy against its polarisation, in stress-free cells, against alloy films' coercive fields: 4.0 times as large on 9 values (mark 50%). This missed our marks. In clamped AlScN it's 6 times. Films switch by nuclei and moving walls.", "That slope's relative changes, against those of coercive fields: the changes are 39% off; 12 of 14 go the right way. This met our marks.", "Barriers have no measured values. Other dopants weren't checked, nor the effects of vacancies.", "VASP's r²SCAN+rVV10 differs by 1% on 6 barriers (of 228 meV per formula unit on average).", "In undoped crystals, on 24 barriers (of 409 meV per formula unit on average), the differences from the RPA are 3% for r²SCAN+rVV10, 4% for r²SCAN, 8% for PBEsol, 4% for LDA and 2% for HSE06.", "The free path is searched twice, the second time harder, and the lower sound one is kept. ", "Our DFT code warns that the Berry phases' mesh is coarse, but 2×2×4 k-points changed 7 polarisations by 0.2% at most.", "Another quasi-random arrangement of the dopants changed 12 uniform barriers by 4% on average, and 19 meV per formula unit at most."], "starting_state": {"r²SCAN+rVV10": {"a_A": 3.186, "c_A": 5.005, "c_over_a": 1.571, "mean_u": 0.3866, "least_and_most_buckling_of_a_column_A": [0.42, 0.65], "volume_per_cation_site_A3": 21.99, "by_element": {"Al": {"coordination": 3.9, "bond_A": 1.894, "bader_charge_e": 2.5}, "Mg": {"coordination": 3.9, "bond_A": 2.049, "bader_charge_e": 1.7}, "Ti": {"coordination": 3.9, "bond_A": 1.919, "bader_charge_e": 2.04}, "N": {"coordination": 3.8, "bond_A": 1.915, "bader_charge_e": -2.29}}, "mean_stress_in_the_plane_GPa": 0.0}, "gap_eV": {"r²SCAN+rVV10": 1.82, "HSE06": 2.74}}, "uniform_reversal": {"by the layered hexagonal structure": {"motion": "Each buckled layer flattens, and buckles the other way.", "barrier_meV_per_formula_unit": {"r²SCAN+rVV10": 253.0, "r²SCAN": 262.0, "PBEsol": 220.0, "LDA": 214.0, "HSE06": 253.6}, "polarisation_uC_per_cm2": {"r²SCAN+rVV10": 124.4, "r²SCAN": 124.5, "PBEsol": 123.2, "LDA": 124.7}, "steepest_slope_as_a_field_there_and_back_MV_per_cm": {"r²SCAN+rVV10": [24.8, 24.2], "r²SCAN": [25.6, 24.9], "PBEsol": [21.9, 21.4], "LDA": [21.8, 21.3]}, "reversed_state's_energy_meV_per_formula_unit": {"r²SCAN+rVV10": -1.3, "r²SCAN": -1.1, "PBEsol": -1.4, "LDA": -1.8}, "r²SCAN+rVV10": {"anions'_mean_travel_against_the_cations_A": 1.133, "effective_charge_of_an_anion_over_that_travel_e": -3.01, "images": {"charge_switched_uC_per_cm2": [0.0, 7.7, 18.8, 34.6, 57.7, 88.3, 123.0, 158.4, 190.0, 214.4, 230.1, 241.0, 248.8], "energy_meV_per_formula_unit": [0.0, 13.1, 48.3, 101.6, 168.2, 228.4, 252.9, 227.8, 166.0, 96.8, 44.9, 11.4, -1.3], "largest_force_left_eV_per_A": 0.07}}, "top": {"r²SCAN+rVV10": {"a_A": 3.186, "c_A": 4.405, "c_over_a": 1.383, "mean_u": 0.4991, "least_and_most_buckling_of_a_column_A": [-0.01, 0.02], "volume_per_cation_site_A3": 19.36, "by_element": {"Al": {"coordination": 3.7, "bond_A": 1.845, "bader_charge_e": 2.52}, "Mg": {"coordination": 4.1, "bond_A": 1.982, "bader_charge_e": 1.7}, "Ti": {"coordination": 4.0, "bond_A": 1.903, "bader_charge_e": 2.04}, "N": {"coordination": 3.7, "bond_A": 1.872, "bader_charge_e": -2.3}}, "mean_stress_in_the_plane_GPa": -29.5}, "gap_eV": {"r²SCAN+rVV10": 0.64, "HSE06": 1.45}}}}, "lowest_free_path_found": {"search": "PET-MAD relaxed 10 paths, towards 1 reversed state. The one that was kept, by its r²SCAN+rVV10 top, began as the route by the layered hexagonal structure, taken by single columns. It has 19 high summits in PET-MAD, of which r²SCAN+rVV10 refined 2.", "barrier_meV_per_formula_unit": {"r²SCAN+rVV10": 68.6, "r²SCAN": 66.7, "PBEsol": 64.5, "LDA": 66.8, "HSE06": 65.9}, "r²SCAN+rVV10": {"barrier_eV_per_cell": 3.29, "barrier_over_the_lowest_uniform_one": 0.27, "columns_at_the_top": {"under a fifth of the way": 5, "on their way": 1, "over four fifths of the way": 18}}, "top": {"r²SCAN+rVV10": {"a_A": 3.186, "c_A": 5.025, "c_over_a": 1.577, "mean_u": 0.5645, "least_and_most_buckling_of_a_column_A": [-0.67, 0.62], "volume_per_cation_site_A3": 22.08, "by_element": {"Al": {"coordination": 3.9, "bond_A": 1.884, "bader_charge_e": 2.5}, "Mg": {"coordination": 3.9, "bond_A": 2.043, "bader_charge_e": 1.7}, "Ti": {"coordination": 3.9, "bond_A": 1.915, "bader_charge_e": 2.04}, "N": {"coordination": 3.8, "bond_A": 1.906, "bader_charge_e": -2.29}}, "mean_stress_in_the_plane_GPa": -2.1}, "gap_eV": {"r²SCAN+rVV10": 1.86, "HSE06": 2.75}}}, "changes": {"from": "AlN with Mg on 16.7% of the cation sites and Ti on 16.7% of the cation sites, stress-free", "the barrier to uniform reversal by the layered hexagonal structure, in meV per formula unit": {"r²SCAN+rVV10": 161.5, "r²SCAN": 161.5, "PBEsol": 151.2, "LDA": 152.2, "HSE06": 159.5, "methods_agree_on_the_sign": "yes"}, "the barrier on the lowest free path found, in meV per formula unit": {"r²SCAN+rVV10": 0.8, "r²SCAN": 1.9, "PBEsol": -0.3, "LDA": -0.8, "HSE06": 2.1, "methods_agree_on_the_sign": "too close to tell"}, "the polarisation that reverses by the layered hexagonal structure, in μC/cm²": {"r²SCAN+rVV10": 0.0, "r²SCAN": 0.0, "PBEsol": 0.0, "LDA": 0.1, "methods_agree_on_the_sign": "too close to tell"}}, "r²SCAN+rVV10_structure_at_the_top_by_the_layered_hexagonal_structure": {"cell_A": [[9.557, 0.0, 0.0], [0.0, 11.035, 0.0], [0.0, 0.0, 8.811]], "fractional_positions": {"Al": "0.9999 0.0069 0.9734; 0.1662 0.2495 0.9762; 0.0020 0.1643 0.2238; 0.9931 0.0020 0.4697; 0.1653 0.2484 0.4675; 0.0011 0.1669 0.7196; 0.1611 0.4147 0.7179; 0.9950 0.6713 0.2238; 0.1683 0.9231 0.2220; 0.9959 0.4998 0.4688; 0.9930 0.6666 0.7199; 0.1650 0.9217 0.7216; 0.3341 0.1651 0.2312; 0.4991 0.4103 0.2223; 0.5017 0.2469 0.4857; 0.3337 0.5012 0.9580; 0.5047 0.7472 0.9511; 0.5014 0.9204 0.2150; 0.5103 0.7525 0.4935; 0.5036 0.9184 0.7297; 0.8347 0.2457 0.9630; 0.6631 0.1640 0.2234; 0.6692 0.9976 0.4699; 0.8319 0.2451 0.4807; 0.6690 0.1615 0.7219; 0.8366 0.4125 0.7178; 0.6653 0.4960 0.9542; 0.8333 0.9224 0.2042; 0.6691 0.4992 0.4904; 0.8279 0.7566 0.4764; 0.6749 0.6665 0.7275; 0.8350 0.9203 0.7388", "Mg": "0.1688 0.4152 0.2247; 0.3367 0.0000 0.9692; 0.3397 0.9997 0.4748; 0.3281 0.1628 0.7127; 0.5014 0.4167 0.7225; 0.3335 0.6734 0.7217; 0.6652 0.0002 0.9738; 0.8286 0.7540 0.9668", "Ti": "0.0006 0.4976 0.9746; 0.1657 0.7549 0.9654; 0.1615 0.7538 0.4776; 0.4980 0.2497 0.9573; 0.3381 0.6685 0.2211; 0.3341 0.4978 0.4862; 0.8297 0.4098 0.2265; 0.6685 0.6649 0.2171", "N": "0.0011 0.0006 0.2227; 0.1650 0.2426 0.2206; 0.9978 0.1673 0.4701; 0.1595 0.4180 0.4730; 0.0009 0.0031 0.7195; 0.1552 0.2554 0.7220; 0.0000 0.1705 0.9725; 0.1701 0.4179 0.9685; 0.9915 0.5067 0.2180; 0.1612 0.7529 0.2215; 0.9912 0.6644 0.4679; 0.1549 0.9150 0.4680; 0.9967 0.5015 0.7242; 0.1525 0.7545 0.7204; 0.0025 0.6635 0.9741; 0.1566 0.9165 0.9743; 0.3337 0.9990 0.2225; 0.5013 0.2488 0.2200; 0.3336 0.1782 0.4646; 0.5057 0.4154 0.4673; 0.3333 0.9864 0.7203; 0.5093 0.2447 0.7247; 0.3309 0.1748 0.9788; 0.4977 0.4229 0.9760; 0.3437 0.5040 0.2269; 0.5047 0.7516 0.2236; 0.3393 0.6721 0.4659; 0.5125 0.9094 0.4656; 0.3228 0.4991 0.7134; 0.5145 0.7501 0.7210; 0.3371 0.6661 0.9778; 0.5021 0.9033 0.9776; 0.6682 0.0012 0.2275; 0.8332 0.2434 0.2223; 0.6677 0.1662 0.4700; 0.8337 0.4132 0.4698; 0.6699 0.9992 0.7146; 0.8337 0.2488 0.7207; 0.6702 0.1738 0.9742; 0.8296 0.4117 0.9743; 0.6637 0.4928 0.2232; 0.8333 0.7552 0.2265; 0.6694 0.6618 0.4664; 0.8349 0.9176 0.4700; 0.6799 0.5028 0.7208; 0.8340 0.7527 0.7157; 0.6608 0.6564 0.9774; 0.8437 0.9238 0.9716"}}, "run_times": ["one route's r²SCAN+rVV10 relaxations and elastic bands in our DFT code, with starts and steps from PET-MAD (96 atoms): 549 s on 8 vCPUs (AMD EPYC 9755).", "a search for paths with PET-MAD, and its r²SCAN+rVV10 saddles in our DFT code, 2 runs (96 atoms): 3,304 to 4,492 s each on 16 vCPUs (Intel Xeon 6975P-C, Intel Xeon Platinum 8259CL).", "r²SCAN+rVV10 single points in our DFT code, with a search for lower electronic states and Bader charges (96 atoms): 602 s on 8 vCPUs (AMD EPYC 9755).", "the phases, bands and saddle relaxed again in r²SCAN, in our DFT code, with steps from PET-MAD (96 atoms): 524 s on 8 vCPUs (AMD EPYC 9755).", "r²SCAN single points in our DFT code, with a search for lower electronic states (96 atoms): 498 s on 8 vCPUs (AMD EPYC 9755).", "the phases, bands and saddle relaxed again in PBEsol, in our DFT code, with steps from PET-MAD (96 atoms): 441 s on 8 vCPUs (AMD EPYC 9755).", "PBEsol single points in our DFT code, with a search for lower electronic states (96 atoms): 273 s on 8 vCPUs (AMD EPYC 9755).", "the phases, bands and saddle relaxed again in LDA, in our DFT code, with steps from PET-MAD (96 atoms): 371 s on 8 vCPUs (AMD EPYC 9755).", "LDA single points in our DFT code, with a search for lower electronic states (96 atoms): 195 s on 8 vCPUs (AMD EPYC 9755).", "HSE06 single points in our DFT code, with a search for lower electronic states (96 atoms): 57 s on one H100.", "r²SCAN+rVV10 single points in our DFT code, with a search for lower electronic states and Berry phases (96 atoms): 592 s on 8 vCPUs (AMD EPYC 9755).", "r²SCAN single points in our DFT code, with a search for lower electronic states and Berry phases (96 atoms): 516 s on 8 vCPUs (AMD EPYC 9755).", "PBEsol single points in our DFT code, with a search for lower electronic states and Berry phases (96 atoms): 100 s on 8 vCPUs (AMD EPYC 9755).", "LDA single points in our DFT code, with a search for lower electronic states and Berry phases (96 atoms): 116 s on 8 vCPUs (AMD EPYC 9755)."]}